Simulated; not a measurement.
{"formula": "Rb2B12H12", "space_group": "Fm-3", "property": "lattice thermal conductivity", "of": {"temperature_K": 300}, "method": {"name": "the phonons' Boltzmann equation with three-phonon, four-phonon and isotope scattering, and wave-like tunnelling between branches, on forces from r²SCAN", "program": "The DFT code, and phono3py 4.13, with our own scripts for the force constants, the four-phonon rates and the isotopes' scattering", "known_error": "In our test of r²SCAN near 300 K on 44 crystals that are bonded in three dimensions, it lay typically 13% above single crystals' measured values and 50% above polycrystals', and one in ten was off by a factor of 2. None of those was a metal or a magnet, or held hydrogen. Our first tests had four-phonon rates from the quartic constants alone. With this record's method, on r²SCAN's or r²SCAN+rVV10's forces from the DFT code, 68 crystals' conductivities near 300 K lay a median of 12% above their measured values, and missed them by a factor of 1.3 on average. Most of those have no molecular ion."}, "notes": ["The conductivity is a mean over directions, for the perfect lattice as it is at 0 K, whether or not that survives to this temperature.", "The force constants were fitted to the forces in 46 randomly displaced supercells, with Born charges found by perturbation theory with r²SCAN.", "The strongest bonds set the cubic forces' share, which says little of a loosely held atom.", "The carriers' medians are weighted by the heat that each mode carries, and that of the free path needn't be the product of the other two. These medians follow whichever modes still carry the heat, so more scattering can raise them.", "Branches are counted from the lowest at each wavevector.", "The phonons' mesh has 343 wavevectors, and a listed mode's share of the heat is that of all its equivalent wavevectors together. The modes nearest Γ also stand for the longer waves that the mesh misses, so their shares, and those of the lowest frequencies, depend on the mesh. The four-phonon rates are sampled at random, so the lifetime and share of a mode that is scattered mostly that way can be far off.", "Tunnelling between branches is in the conductivity, and is left out of the shares of the heat and of the medians.", "The grains' walls are taken to scatter every phonon.", "Hydrogen's zero-point motion is large, and its effect on the force constants is left out. In our test, r²SCAN gave LiH 1.5 times its measured conductivity, and NaH 3 times a pressed pellet's.", "Wavevectors q are in the reciprocal axes of the conventional cell.", "The remaining notes are on the crystal's structure and ground state.", "The gap in r²SCAN is typically 20 to 30% too narrow, by our tests."], "values": {"conductivity_W_per_m_K": 0.88, "isotopically_pure_conductivity_W_per_m_K": 0.89, "conductivity_in_100_nm_grains_W_per_m_K": 0.72, "frequency_below_which_heat_is_carried_in_100_nm_grains_cm-1": {"50%": 39, "90%": 71}, "percent_of_heat_by_the_lowest_three_branches_in_100_nm_grains": 85, "lattice_thermal_diffusivity_mm2_per_s": 0.68, "isochoric_heat_capacity_MJ_per_m3_K": 1.29, "heat_carriers": {"median_free_path_nm": 11, "median_speed_km_per_s": 1.9, "median_lifetime_ps": 6.1, "percent_of_heat_capacity_that_carries_half_the_heat": 1.0}, "frequency_below_which_heat_is_carried_cm-1": {"50%": 34, "90%": 68}, "percent_of_heat_by_frequency_cm-1": {"0 to 20": 22, "20 to 30": 20, "30 to 40": 17, "40 to 50": 21, "50 to 60": 6, "60 to 70": 5, "70 to 80": 4, "80 to 90": 0, "over 90": 5}, "percent_of_heat_by_branch": {"1": 29, "2": 28, "3": 31, "4": 2, "5": 2, "6": 4, "7 to 78": 5}, "modes_that_carry_the_most_heat": [{"branch": 3, "at": "q = (1/7, 1/7, 1/7)", "equivalent_wavevectors": 8, "frequency_cm-1": 28, "speed_km_per_s": 3.6, "lifetime_ps": 11, "percent_of_heat": 9.8}, {"branch": 1, "at": "q = (1/7, 1/7, 1/7)", "equivalent_wavevectors": 8, "frequency_cm-1": 14, "speed_km_per_s": 1.9, "lifetime_ps": 33, "percent_of_heat": 7.6}, {"branch": 2, "at": "q = (1/7, 1/7, 1/7)", "equivalent_wavevectors": 8, "frequency_cm-1": 14, "speed_km_per_s": 1.9, "lifetime_ps": 33, "percent_of_heat": 7.6}, {"branch": 3, "at": "q = (2/7, 0, 0)", "equivalent_wavevectors": 6, "frequency_cm-1": 31, "speed_km_per_s": 3.4, "lifetime_ps": 12, "percent_of_heat": 6.5}, {"branch": 3, "at": "q = (2/7, 2/7, 0)", "equivalent_wavevectors": 12, "frequency_cm-1": 43, "speed_km_per_s": 3.1, "lifetime_ps": 7.1, "percent_of_heat": 5.4}, {"branch": 3, "at": "q = (3/7, 1/7, 1/7)", "equivalent_wavevectors": 24, "frequency_cm-1": 50, "speed_km_per_s": 3.0, "lifetime_ps": 3.7, "percent_of_heat": 4.8}, {"branch": 2, "at": "q = (2/7, 0, 0)", "equivalent_wavevectors": 6, "frequency_cm-1": 18, "speed_km_per_s": 2.0, "lifetime_ps": 16, "percent_of_heat": 3.2}, {"branch": 1, "at": "q = (2/7, 0, 0)", "equivalent_wavevectors": 6, "frequency_cm-1": 17, "speed_km_per_s": 1.9, "lifetime_ps": 18, "percent_of_heat": 3.2}], "heat_capacity_weighted_anharmonic_linewidth_percent_of_frequency": 2.1, "cubic_forces_at_classical_thermal_displacements_percent_of_harmonic": 16, "four_phonon_percent_of_heat_carrying_phonons_scattering": 17, "tunnelling_percent_of_conductivity": 8}, "structure": {"cell": {"a": 10.843}, "sites": [["Rb", "8c", 0.25, 0.25, 0.25], ["B", "48h", 0, 0.0816, 0.1326], ["H", "48h", 0, 0.1384, 0.2273]], "relaxed_in": "r²SCAN", "starting_structure": "a measured one from the Crystallography Open Database"}, "ground_state": {"method": "r²SCAN", "program": "dft", "energy_above_hull_meV_per_atom": 0, "magnetic_order": "none"}, "notes_on_the_results": {"notes": ["The isotopes' scattering is by Tamura's formula, with each atom's density of modes from our own sum over 12,820 wavevectors, in place of phono3py's widths.", "The four-phonon rates are our own sum of the golden rule. Beside the quartic constants, their amplitude has the cubic ones in second order, which cancel much of the quartic term where stiff bonds swing.", "Resonances, which the three-phonon rates already count, are subtracted from the four-phonon ones, and a rate that then falls below zero is set to zero.", "The tunnelling is calculated without the isotopes' widths, since Tamura's formula overstates those in this crystal's very narrow bands.", "The conductivity may not be converged, since the mesh of phonons has only 343 wavevectors.", "The conductivity would be 22% higher without four-phonon scattering, and 2% lower in the relaxation-time approximation.", "Our own correction for the longest sound waves, which phono3py's mesh samples poorly, gives 17% of the conductivity.", "Tunnelling isn't calculated again for the mean values without four-phonon scattering, with one isotope of each element and in grains, but is held at 0.07 W/(m K).", "By the fitted force constants, the lowest optical mode at Γ is 69 cm⁻¹, with 100% of its kinetic energy on Rb; and the lowest mode of the waves that double the cell, at L, is 40 cm⁻¹, moving the atoms mostly across the wavevector, with 60% of its kinetic energy on Rb and 36% on B.", "A separate calculation of its harmonic spectrum, by frozen waves, found no imaginary mode at its own wavevectors."]}, "run_times": {"this_property": ["Drawing of randomly displaced supercells: 2 s on 4 vCPUs (AMD EPYC).", "r²SCAN single point, 50 runs: from 7 s (78 atoms, 9 k-points) to 28 s (130 atoms, 12 k-points) on 16 vCPUs (AMD EPYC), summing to 12 min.", "r²SCAN DFPT permittivity and Born charges with their ground state (26 atoms, 3×3×3 k-mesh, further k-points of its own for the field's response): 10 s on 16 vCPUs (AMD EPYC).", "phono3py and our own script, phonon Boltzmann transport with three-phonon scattering and randomly sampled four-phonon processes, after a fit of force constants to given forces (26 atoms, 343 three-phonon q-points): 25 min on 16 vCPUs (Intel Xeon).", "Together these used 10 vCPU-hours."]}}